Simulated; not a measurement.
{"formula": "CaPtAl5", "space_group": "P4/mmm", "property": "relaxed structure and formation energy", "method": {"name": "r²SCAN", "program": "dft", "known_error": "On alloys and other crystals with few anions or none in our tests, it missed measured formation enthalpies by 0.05 eV per atom and volumes by 1.5% on average. Its competing phases and elements may have used any of our builds. Put on one zero, their energies agreed within 0.13 meV per atom in nine of ten, but about one magnetic run in fifty ended in another state."}, "notes": ["A learned potential took the relaxation's first steps, and DFT finished it. No distortion of lower symmetry was looked for, except any that an order of spins or orbitals brings, so the crystal may be unstable against one.", "The values with spin–orbit coupling rest on a further run, with no atom moved. All the others leave it out.", "The hull is built from a list of measured and predicted phases of these elements, in the same method. Most of those were relaxed by a learned potential and then loosely by DFT, which in a few left the potential's cell as it was.", "In our tests the cohesive energies of 22 transition metals missed by 0.4 eV per atom on average, and a compound carries its elements' errors in proportion.", "The states at the Fermi level are averaged over about 0.1 eV.", "A label such as Al1 counts that element's sites, in the structure's order.", "The formation energy is relative to fcc Ca, fcc Pt and fcc Al.", "Our list of phases has no other structure of this formula, so none was compared."], "values": {"formation_energy_eV_per_atom": -0.537, "energy_above_hull_meV_per_atom": 95, "cohesive_energy_eV_per_atom": 4.21, "band_gap_eV": 0.0, "states_at_fermi_level_per_eV_per_atom": 0.24, "unenhanced_sommerfeld_coefficient_mJ_per_K2_per_mol_of_atoms": 0.57, "density_g_per_cm3": 4.79, "volume_Å3_per_atom": 18.32, "magnetic_order": "none", "formation_energy_with_spin_orbit_eV_per_atom": -0.534, "band_gap_with_spin_orbit_eV": 0.0, "states_at_fermi_level_with_spin_orbit_per_eV_per_atom": 0.24, "dimensions_of_bonding": 3, "is_polar": false, "nearest_neighbours_Å": {"Pt–Al": 2.56, "Al–Al": 2.75, "Ca–Al": 2.98}, "neighbours": {"Ca": "12 Al (8 at 2.98 and 4 at 3.06 Å)", "Pt": "8 Al at 2.56 Å [cube]", "Al1": "8 Al at 2.98 Å and 4 Ca at 3.06 Å [cuboctahedron]", "Al2": "2 Pt at 2.56 Å, 7 Al (1 at 2.75, 2 at 2.98 and 4 at 3.06 Å) and 2 Ca at 2.98 Å"}, "shortest_distances_of_other_pairs_Å": {"Ca–Pt": 3.43}, "lowest_mixture_of_other_formulas": [{"formula": "Ca2Pt3Al9", "space_group": "Cmcm", "share_of_atoms": 0.667, "formation_energy_eV_per_atom": -0.869}, {"formula": "Al", "share_of_atoms": 0.191}, {"formula": "CaAl2", "space_group": "Fd-3m", "share_of_atoms": 0.143, "formation_energy_eV_per_atom": -0.363, "structure_is_from": "the Materials Project"}], "energy_above_that_mixture_meV_per_atom": 95}, "structure": {"cell": {"a": 4.321, "c": 6.868}, "sites": [["Ca", "1a", 0, 0, 0], ["Pt", "1b", 0, 0, 0.5], ["Al", "1c", 0.5, 0.5, 0], ["Al", "4i", 0, 0.5, 0.2995]], "relaxed_in": "r²SCAN", "before_relaxation": {"source": "a calculated one from the Alexandria database", "space_group": "P4/mmm", "cell": {"a": 4.344, "c": 6.894}, "sites": [["Ca", "1a", 0, 0, 0], ["Pt", "1b", 0, 0, 0.5], ["Al", "1c", 0.5, 0.5, 0], ["Al", "4i", 0, 0.5, 0.2983]]}}, "notes_on_the_results": {"notes": ["No moments survive from a start with parallel spins."]}, "run_times": {"relaxation_and_ground_state": ["The learned potential PET-MAD, first guess at the structure, which DFT may not use (7 atoms): 11 s on 4 vCPUs (AMD EPYC).", "r²SCAN single point, 4 runs (7 atoms): from 6 s (256 k-points, light settings) to 20 s (640 k-points) on 4 vCPUs (Intel Xeon), summing to 49 s.", "r²SCAN relaxation (7 atoms, 294 k-points, 5 steps): 12 s on 4 vCPUs (Intel Xeon).", "r²SCAN single point with band energies (7 atoms, 384 k-points, bands at 179 k-points): 15 s on 4 vCPUs (Intel Xeon).", "r²SCAN single point with density of states (7 atoms, 245 k-points, 1,960-point k-mesh for the density of states): 21 s on 4 vCPUs (Intel Xeon).", "r²SCAN+SOC single point with density of states (7 atoms, 245 k-points, 1,960-point k-mesh for the density of states): 7 s on 16 vCPUs (AMD EPYC).", "Together these used 9.1 vCPU-minutes."]}}